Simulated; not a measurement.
{"formula": "Ra3P2S8", "space_group": "P-3m1", "property": "relaxed structure and formation energy", "method": {"name": "r²SCAN+rVV10", "program": "dft", "known_error": "On compounds with a large volume per atom in our tests, it missed measured formation enthalpies by 0.06 eV per atom and volumes by 1.7% on average."}, "notes": ["A learned potential took the relaxation's first steps, and DFT finished it. No distortion of lower symmetry was looked for, except any that an order of spins or orbitals brings, so the crystal may be unstable against one.", "The values with spin–orbit coupling rest on a further run, with no atom moved. All the others leave it out.", "The hull is built from a list of measured and predicted phases of these elements, in the same method. Most of those were relaxed by a learned potential and then loosely by DFT, which in a few left the potential's cell as it was.", "A label such as Ra1 counts that element's sites, in the structure's order.", "The formation energy is relative to bcc Ra, black P (measured enthalpies usually start from red P or else from white P, which lies higher) and orthorhombic S₈.", "Nearly all the compounds of Ra from which the hull is built are copies of like elements' compounds, so a missing competing phase is likelier than usual.", "Radium has no stable isotope, so this crystal is radioactive.", "The gap in r²SCAN+rVV10 is typically 20 to 30% too narrow, by our tests."], "caution": "Some of these results are doubtful; see the notes after them.", "structure": {"cell": {"a": 6.723, "c": 8.872}, "sites": [["Ra", "1a", 0, 0, 0], ["Ra", "2d", "1/3", "2/3", 0.3654], ["P", "2d", "1/3", "2/3", 0.7807], ["S", "2d", "1/3", "2/3", 0.0078], ["S", "6i", 0.1706, 0.8294, 0.6928]], "relaxed_in": "r²SCAN+rVV10", "before_relaxation": {"source": "a guess, made by putting other elements into another crystal's structure, with its cell estimated from like compounds, by learned potentials and a fit to DFT's volumes", "space_group": "P-3m1", "cell": {"a": 6.809, "c": 8.991}, "sites": [["Ra", "1a", 0, 0, 0], ["Ra", "2d", "1/3", "2/3", 0.363], ["P", "2d", "1/3", "2/3", 0.7795], ["S", "2d", "1/3", "2/3", 0.0045], ["S", "6i", 0.1723, 0.8277, 0.6919]]}}, "values": {"formation_energy_eV_per_atom": -1.481, "energy_above_hull_meV_per_atom": 0, "cohesive_energy_eV_per_atom": 4.31, "band_gap_eV": 2.4, "gap_is_direct": true, "least_direct_gap_eV": 2.4, "density_g_per_cm3": 4.76, "volume_Å3_per_atom": 26.72, "magnetic_order": "none", "formation_energy_with_spin_orbit_eV_per_atom": -1.478, "band_gap_with_spin_orbit_eV": 2.4, "least_direct_gap_with_spin_orbit_eV": 2.4, "dimensions_of_bonding": 3, "is_polar": false, "nearest_neighbours_Å": {"P–S": 2.01, "Ra–S": 3.17}, "neighbours": {"Ra1": "12 S (6 at 3.37 and 6 at 3.88 Å)", "Ra2": "10 S (1 at 3.17, 6 at 3.40 and 3 at 3.47 Å)", "P": "4 S (1 at 2.01 and 3 at 2.05 Å)", "S1": "1 P at 2.01 Å and 4 Ra (1 at 3.17 and 3 at 3.88 Å)", "S2": "1 P at 2.05 Å and 4 Ra (1 at 3.37, 2 at 3.40 and 1 at 3.47 Å)"}, "shortest_distances_of_other_pairs_Å": {"Ra–P": 3.69}, "lowest_mixture_of_other_formulas": [{"formula": "Ra2P2S6", "space_group": "P2_1/c", "share_of_atoms": 0.769, "formation_energy_eV_per_atom": -1.364, "structure_is_by_analogy": true}, {"formula": "RaS3", "space_group": "P-42_1m", "share_of_atoms": 0.154, "formation_energy_eV_per_atom": -1.265, "structure_is_by_analogy": true}, {"formula": "RaS", "space_group": "Fm-3m", "share_of_atoms": 0.077, "formation_energy_eV_per_atom": -2.289, "structure_is_by_analogy": true}], "energy_above_that_mixture_meV_per_atom": -60}, "notes_on_the_results": {"notes": ["Through its 12 S, Ra1 shares faces with 6 Ra, edges with 6 Ra and 6 P, and corners with 6 Ra. Through its 10 S, Ra2 shares faces with 6 Ra and 1 P, edges with 3 P, and corners with 9 Ra and 1 P. Through its 4 S, P shares a face with 1 Ra, edges with 6 Ra, and a corner with 1 Ra.", "Another structure of this formula, one built by analogy with a form of Ba₃P₂S₈, in space group P2_1/c, is level with the crystal, and has nearly the same volume.", "The relaxed crystal is itself among the listed phases, one built by analogy with a form of Ba₃P₂S₈.", "No moments survive from a start with parallel spins.", "The band gap is direct, at A. The valence bands are as high at Γ, to within 0.01 eV."]}, "run_times": {"relaxation_and_ground_state": ["The learned potential PET-MAD, first guess at the structure, which DFT may not use (13 atoms): 13 s on 4 vCPUs (Intel Xeon).", "r²SCAN+rVV10 single point, 3 runs (13 atoms): from 27 s (18 k-points) to 76 s (36 k-points, spin-polarised) on 4 vCPUs (Intel Xeon), summing to 2.4 min.", "r²SCAN+rVV10 relaxation (13 atoms, 36 k-points, 6 steps): 40 s on 16 vCPUs (Intel Xeon).", "r²SCAN+rVV10 single point with band energies, 2 runs (13 atoms, 36 k-points): 28 s (bands at 6 k-points) and 48 s (bands at 24 k-points) on 4 vCPUs (Intel Xeon).", "r²SCAN+rVV10+SOC single point with band energies (13 atoms, 18 k-points, bands at 9 k-points): 62 s on 16 vCPUs (Intel Xeon).", "Together these used 43 vCPU-minutes."]}}